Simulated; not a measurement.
{"formula": "Y2Ni7", "space_group": "R-3m", "property": "Bader charges", "method": {"name": "r²SCAN, with Bader's analysis of the density", "program": "our DFT code", "known_error": "In our tests on over 100 crystals, our DFT code's and VASP's mean charges of an element differed by 0.01 e in the median, and by about 0.3 e at most, in perchlorates, where our DFT code's match a calculation with all the electrons."}, "notes": ["Sites are numbered by element in the order of the structure's list, and are given only where an element's atoms differ by 0.05 e or more.", "A Bader charge is not an oxidation state: in a salt it's usually smaller, and in an alloy it also counts how the atoms share the space.", "Our own script averages the atoms' charges, and gives any maximum of the density on a bond between two like atoms of a non-metal or metalloid to those atoms.", "Electrons between the atoms, as in an electride, count as an atom's unless the density has a maximum there."], "caution": "The crystal's structure or ground state is in some doubt; see the notes after the results.", "values": {"mean_charges_e": {"Y": 1.62, "Ni": -0.46}, "charges_of_unlike_sites_e": {"Y1": 1.53, "Y2": 1.71, "Ni1": -0.68, "Ni2": -0.35, "Ni3": -0.36, "Ni4": -0.38, "Ni5": -0.54}, "mean_basin_volumes_Å3": {"Y": 14.2, "Ni": 13.7}}, "structure": {"cell": {"a": 4.898, "c": 35.906}, "sites": [["Y", "6c", 0, 0, 0.3531], ["Y", "6c", 0, 0, 0.4495], ["Ni", "3a", 0, 0, 0], ["Ni", "6c", 0, 0, 0.1119], ["Ni", "6c", 0, 0, 0.2217], ["Ni", "9d", 0.5, 0, 0.5], ["Ni", "18h", 0.1664, 0.8336, 0.7241]], "relaxed_in": "r²SCAN", "starting_structure": "a calculated one from the Materials Project"}, "ground_state": {"method": "r²SCAN", "program": "our DFT code", "energy_above_hull_meV_per_atom": 0, "magnetic_order": "ferromagnetic"}, "notes_on_the_results": {"notes": ["The remaining notes are on the crystal's structure and ground state.", "DFT often gives a metal weak moments that the real one lacks, so this one's may not be real."]}, "run_times": {"this_property": ["Our DFT code, r²SCAN single point with Bader charges (18 atoms, 432 k-points, spin-polarised): 58 s on 16 vCPUs (AMD EPYC)."]}}